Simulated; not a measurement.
{"title": "On InF₃(01-12), AlH(CH₃)₂ hands one H to one In atom, and leaves with one of the surface's halogen atoms", "sort": "barrier of a ligand exchange", "process": "A model of a step in thermal atomic layer etching. Materials and reagents are varied systematically, so this pair needn't be a known or workable etch.", "equation": "F* + AlH(CH₃)₂ → H* + AlF(CH₃)₂", "notation": "A star marks what is bound to the surface. Each gas is the one written molecule, though some would condense or form dimers, as those of Al and Ga do strongly.", "surface": "InF₃(01-12). The reacting atom is one of the top In atoms, chosen for its low coordination. It starts with 6 F as neighbours, of which no F is terminal. Only paths that hand the ligand to that atom were searched.", "series": [{"series": "On fluorides and fluorinated surfaces, AlH(CH₃)₂ hands one H to a metal atom, and leaves with one of the surface's halogen atoms", "what_changes": "the surface", "here": "InF₃(01-12)"}, {"series": "On InF₃(01-12), a reagent hands one H to one In atom, and leaves with one of the surface's halogen atoms", "what_changes": "the reagent", "here": "AlH(CH₃)₂"}, {"series": "On InF₃(01-12), Al(CH₃)₂L hands one L to one In atom, and leaves with one of the surface's halogen atoms", "what_changes": "the ligand L", "here": "H"}], "method": {"slab": "The slab was cut from the crystal, at r²SCAN+rVV10's lattice, as a stoichiometric and nonpolar one whose ending the learned potential PET-MAD chose. Both its sides were relaxed in r²SCAN+rVV10 before its lowest atoms were held. As it relaxed, the face rebuilt itself, so that its top octahedra share edges in pairs, and none has a terminal F. For this record DFT relaxed all but the 24 held atoms of the slab's 96 (In₂₄F₇₂), in a periodic cell of 11.46 by 11.74 Å at 61° (1.17 nm²) that is 27.5 Å high.", "dft": "Plane-wave PAW DFT, with a cutoff of 570 eV (around which the plane waves fade out), the Γ point alone, Gaussian smearing of 0.02 eV and a dipole correction. Each gas is one molecule in a box, at the same cutoff. Structures were converged on r²SCAN+rVV10's own forces, to 0.03 eV/Å unless a doubt says otherwise, by our optimiser, in which a learned potential only chooses the next point. Each energy is then a single point with a search for lower electronic states, magnetic ones included. The values in HSE06-D3(BJ), rev-vdW-DF2, RPBE and ωB97M-V are such single points on r²SCAN+rVV10's structures, and not those methods' own minima or saddles. RPBE has no dispersion term, so can put a state that dispersion binds, as it does a large adsorbed molecule, far too high.", "search": "Paths were searched with the potential PET-MAD (PET-MAD-S 1.6, learned from r²SCAN without spin), with D3(BJ) added. From 16 choices of reacting atoms it relaxed 224 poses with the bonds half made, tried to climb from 44 of them to saddles, and drove the bonds from 20 other starts, and found 18 paths, repeats included. The choices were of these sorts: Al goes to a bridging F of the same In atom; Al goes to a bridging F that isn't bonded to that In atom. One of the lowest paths was then tried in DFT. A lower path, or another reaction altogether, may exist. Any barrier between the gas and the path's start wasn't searched for in DFT. Where a path's products lie above its saddle, it was ranked mostly by their energy in the potential.", "zero_point_terms": "They are harmonic, from the vibrations of 18 atoms at and around the reacting bonds, with all the others held."}, "known_errors": ["This sort missed our check against the temperatures at which chlorosilanes begin to exchange Cl for F on fluoride powders, which tests only an order. Over 14 cases, the path's highest point over the free reagent in r²SCAN+rVV10 put 16 of 22 like pairs (73%) in the measured order, where the mark was 75% and chance gives 50%. No other reagent or sort of surface was tested. Si(CH₃)₄, which doesn't react, lay above SiCl₄ on 5 of the 5 fluorides that have both values, where the mark was 5 of 6. No single step's measured barrier was found.", "A search with twice the effort and another seed led DFT to a highest saddle or a product over 0.1 eV lower in 8 of 28 repeated cases (by up to 1.19 eV), and to another sort of outcome in 3. On bare oxides alone, it found a lower one in 4 of 7. A finer k-mesh changed 14 cases' energies by 0.003 eV on average (0.4% of their mean size), and by at most 0.01.", "Molecules and crystals passed our check of the changes between like cases, against measured or tabulated enthalpies, which include the vibrations that these energies lack. r²SCAN+rVV10's mean errors, with their shares of the enthalpies' mean size, were 0.17 eV (5%) for 19 sublimations of halides, 0.10 eV (9%) for 13 gaseous dimers and adducts, 0.31 eV (33%) for 9 gas reactions that each exchange two to four F for Cl (half of it from InF₃ alone) and 0.33 eV (35%) for 4 reactions that form gaseous acetylacetonates. In the first two groups its values mostly lie above the enthalpies. On r²SCAN+rVV10's structures the four shares were 4, 8, 50 and 52% in HSE06-D3(BJ); 11, 10, 39 and 46% in rev-vdW-DF2; 43, 42, 41 and 53% in RPBE; 4, 5, 35 and 24% in ωB97M-V.", "Energies are electronic ones, extrapolated to no smearing, with no zero-point, thermal or entropy terms and no spin–orbit coupling. They hold for this slab and coverage, and the slab's size wasn't varied for this case.", "No deeper bound state was searched for in this case."], "reacting_bonds": {"site_and_mechanism": "Al goes to a bridging F of the same In atom", "bonds_to_form": ["H98–In22", "Al97–F74"], "bonds_to_break": ["Al97–H98"], "bonds_free_to_break_or_stay": ["F74–In22"]}, "outcome": "No barrier was found along this path. DFT followed it downhill to the reacted state. It starts 0.19 eV below the reactants apart, with the gas's nearest atom 3.1 Å from one of the surface's. The gas can also stay whole, as the adsorbed complex, and the barrier from that is unknown. The step's largest rise is from the path's end to the products apart.", "values": [{"quantity": "barrier from the path's start to its end", "definition": "No saddle was found, in r²SCAN+rVV10. The other methods didn't test that.", "eV": {"r²SCAN+rVV10": 0.0}}, {"quantity": "largest rise", "definition": "Each method's own largest rise from one state to a later one, between the reactants and the products, among the states that it calculated. In r²SCAN+rVV10 it's from the path's end to the products apart.", "eV": {"r²SCAN+rVV10": 1.93, "HSE06-D3(BJ)": 1.82, "rev-vdW-DF2": 1.58, "RPBE": 0.68, "ωB97M-V": 1.92}, "agreement": "The slab's 4 methods with dispersion span 0.35 eV, or 18% of r²SCAN+rVV10's value.", "zero_point_term_to_add_eV": {"r²SCAN+rVV10": -0.07}}, {"quantity": "adsorption energy", "definition": "The energy of the adsorbed complex less that of the reactants apart. It's negative where the gas binds. That state is a chemically bound adduct, with Al97–F89 formed. Only places near the reacting sites were searched.", "eV": {"r²SCAN+rVV10": -2.47, "HSE06-D3(BJ)": -2.47, "rev-vdW-DF2": -2.31, "RPBE": -1.72, "ωB97M-V": -2.37}, "agreement": "The slab's 4 methods with dispersion agree on the sign, and span 0.16 eV, or 6% of r²SCAN+rVV10's value. RPBE, without dispersion, has the same sign as r²SCAN+rVV10.", "zero_point_term_to_add_eV": {"r²SCAN+rVV10": 0.08}}, {"quantity": "reaction energy", "definition": "The energy of the products apart less that of the reactants apart. It's negative where the step releases energy. The surface after was relaxed from this path's end, and may not be in its lowest form.", "eV": {"r²SCAN+rVV10": -0.66, "HSE06-D3(BJ)": -0.74, "rev-vdW-DF2": -0.86, "RPBE": -0.95, "ωB97M-V": -0.63}, "agreement": "The slab's 4 methods with dispersion agree on the sign, and span 0.23 eV, or 35% of r²SCAN+rVV10's value. RPBE, without dispersion, has the same sign as r²SCAN+rVV10.", "zero_point_term_to_add_eV": {"r²SCAN+rVV10": 0.01}}, {"quantity": "reaction energy before anything leaves", "definition": "The energy of the path's end less that of the reactants apart.", "eV": {"r²SCAN+rVV10": -2.58, "HSE06-D3(BJ)": -2.56, "rev-vdW-DF2": -2.44, "RPBE": -1.63, "ωB97M-V": -2.55}, "agreement": "The slab's 4 methods with dispersion agree on the sign, and span 0.14 eV, or 5% of r²SCAN+rVV10's value. RPBE, without dispersion, has the same sign as r²SCAN+rVV10.", "zero_point_term_to_add_eV": {"r²SCAN+rVV10": 0.07}}, {"quantity": "desorption energy of what leaves", "definition": "The energy of the products apart less that of the path's end. It includes the surface's relaxation afterwards, and no barrier to it was searched for.", "eV": {"r²SCAN+rVV10": 1.93, "HSE06-D3(BJ)": 1.82, "rev-vdW-DF2": 1.58, "RPBE": 0.68, "ωB97M-V": 1.92}, "agreement": "The slab's 4 methods with dispersion agree on the sign, and span 0.35 eV, or 18% of r²SCAN+rVV10's value. RPBE, without dispersion, has the same sign as r²SCAN+rVV10.", "zero_point_term_to_add_eV": {"r²SCAN+rVV10": -0.07}}], "states": {"about": "All of these are r²SCAN+rVV10's, unless a key names another method. An atom's number is its place in the cell, and a bonded neighbour is any atom within about 1.3 times the sum of the covalent radii, which at a saddle can be a mere contact. Energies count from the surface before the step, with any arriving gas far away. Stiff vibrations are the harmonic ones above 1300 cm⁻¹, of the atoms around the reacting bonds alone. A slab's gap and edges are those of the whole thin slab at its k-points, surface states and underside included, so they aren't the material's own. Where a molecule has no bound empty level, its LUMO is a state of its box. The dipole is the whole cell's, and is positive where its positive end is on top.", "in_order": [{"state": "the surface before the step", "is": "a minimum", "lengths_Å": {"F74–In22": 2.09}, "bonded_neighbours_Å": {"In22": "F41 2.08, F42 2.08, F74 2.09, F86 2.09, F88 2.10, F91 2.13", "F74": "In20 2.08, In22 2.09"}, "bader_charges_e": {"In22": 2.23, "F74": -0.74}, "gap_eV": {"r²SCAN+rVV10": 4.74, "HSE06-D3(BJ)": 6.19}, "band_edges_from_the_vacuum_eV": {"r²SCAN+rVV10": {"highest_filled": -9.61, "lowest_empty": -4.86}, "HSE06-D3(BJ)": {"highest_filled": -10.72, "lowest_empty": -4.54}}, "dipole_e_Å": -0.01}, {"state": "the arriving gas", "is": "a molecule of AlC₂H₇", "lengths_Å": {"Al97–H98": 1.59}, "bonded_neighbours_Å": {"Al97": "H98 1.59, C103 1.95, C99 1.95", "H98": "Al97 1.59"}, "bader_charges_e": {"Al97": 2.32, "H98": -0.77}, "homo_lumo_gap_eV": {"r²SCAN+rVV10": 5.52, "HSE06-D3(BJ)": 6.16}}, {"state": "the adsorbed complex", "is": "a minimum off the path, the lowest that was found with the gas whole, which may lie at another site", "energy_eV": -2.47, "lengths_Å": {"Al97–H98": 1.78, "Al97–F89": 1.77, "H98–In21": 1.8}, "bonded_neighbours_Å": {"In21": "H98 1.80, F35 2.07, F44 2.09, F71 2.10, F76 2.13, F41 2.15", "F89": "Al97 1.77, In17 2.12", "Al97": "F89 1.77, H98 1.78, C99 1.94, C103 1.95", "H98": "Al97 1.78, In21 1.80"}, "bader_charges_e": {"In21": 2.07, "F89": -0.85, "Al97": 2.41, "H98": -0.57, "sum over the atoms from the gas": 0.34}, "gap_eV": {"r²SCAN+rVV10": 2.09, "HSE06-D3(BJ)": 3.03}, "dipole_e_Å": 0.04, "other_bonds_since_the_reactants": "In21–H98 and F89–Al97 formed, and In21–F89 parted"}, {"state": "the path's start", "is": "no minimum, but the point from which DFT's free relaxation began, as the potential's search placed it", "energy_eV": -0.19, "lengths_Å": {"H98–In22": 3.66, "Al97–F74": 4.05, "Al97–H98": 1.6, "F74–In22": 2.09}}, {"state": "the path's end", "is": "a minimum", "energy_eV": -2.58, "lengths_Å": {"H98–In22": 1.68, "Al97–F74": 1.82, "Al97–H98": 2.87, "F74–In22": 3.44}, "bonded_neighbours_Å": {"In22": "H98 1.68, F42 2.05, F88 2.07, F41 2.14, F86 2.15", "F74": "Al97 1.82, In20 2.13", "Al97": "F91 1.80, F74 1.82, C99 1.95, C103 1.96", "H98": "In22 1.68"}, "bader_charges_e": {"In22": 1.81, "F74": -0.85, "Al97": 2.48, "H98": -0.24}, "gap_eV": {"r²SCAN+rVV10": 1.62, "HSE06-D3(BJ)": 2.57}, "dipole_e_Å": -0.11, "other_bonds_since_the_reactants": "F91–Al97 formed, and In22–F91 parted"}, {"state": "the surface after the step", "is": "a minimum", "lengths_Å": {"H98–In22": 1.92}, "stiff_vibrations_per_cm": [1453], "bonded_neighbours_Å": {"In22": "H98 1.92, F42 2.08, F41 2.09, F86 2.09, F88 2.12, F91 2.15", "H98": "In20 1.91, In22 1.92"}, "bader_charges_e": {"In22": 2.09, "H98": -0.41}, "gap_eV": {"r²SCAN+rVV10": 4.29, "HSE06-D3(BJ)": 5.27}, "band_edges_from_the_vacuum_eV": {"r²SCAN+rVV10": {"highest_filled": -8.98, "lowest_empty": -4.69}, "HSE06-D3(BJ)": {"highest_filled": -9.64, "lowest_empty": -4.37}}, "dipole_e_Å": 0.05, "other_bonds_since_the_reactants": "In20–H98 formed"}, {"state": "the leaving gas", "is": "a molecule of AlC₂H₆F", "lengths_Å": {"Al97–F74": 1.66}, "bonded_neighbours_Å": {"F74": "Al97 1.66", "Al97": "F74 1.66, C103 1.94, C99 1.94"}, "bader_charges_e": {"F74": -0.89, "Al97": 2.41}, "homo_lumo_gap_eV": {"r²SCAN+rVV10": 6.15, "HSE06-D3(BJ)": 6.68}}]}, "structures": {"about": "Positions in Å of the reacting groups and the atoms that hold them, with the vacuum along +z. The minima and saddles are r²SCAN+rVV10's. The slab is periodic in its plane, so two bonded atoms may be printed a cell apart.", "the path's start": "In20 4.88 2.59 14.93; In22 2.01 -0.06 14.99; F41 0.45 1.13 15.66; F42 1.37 0.62 13.11; F74 3.33 1.41 15.67; F86 3.40 -1.01 13.75; F88 0.45 -1.46 14.95; F91 3.25 -1.26 16.23; Al97 2.55 1.67 19.64; H98 1.84 0.75 18.55; C99 3.09 3.48 19.16; H100 3.75 3.51 18.28; H101 2.22 4.09 18.90; H102 3.61 4.00 19.97; C103 2.84 0.99 21.44; H104 3.24 -0.03 21.45; H105 3.51 1.62 22.03; H106 1.89 0.93 21.99", "the path's end": "In20 5.01 2.67 15.03; In22 1.64 -0.25 14.98; F41 -0.11 0.89 15.39; F42 1.42 0.59 13.12; F74 4.10 1.54 16.58; F86 3.47 -0.95 14.08; F88 0.36 -1.75 14.37; F91 4.58 -1.25 16.63; Al97 4.71 0.22 17.66; H98 2.11 -0.34 16.59; C99 3.41 0.07 19.10; H100 3.63 0.81 19.89; H101 2.37 0.23 18.81; H102 3.46 -0.91 19.58; C103 6.61 0.46 18.05; H104 7.24 -0.32 17.59; H105 7.01 1.42 17.72; H106 6.81 0.39 19.12"}, "run_times": ["search for a molecule's low forms with the learned potential OrbMol-v2, 2 runs (10 atoms): 14 to 18 s each on 8 vCPUs (AMD EPYC, Intel Xeon).", "search for the step's paths with the learned potential PET-MAD and D3(BJ) (106 atoms): 4,390 s on 16 vCPUs (AMD EPYC).", "r²SCAN+rVV10 relaxation, with the learned potential PET-MAD choosing the steps, 9 runs (96 to 106 atoms): 27 to 142 s each on 16 vCPUs (AMD EPYC, Intel Xeon).", "r²SCAN+rVV10 single point, with a search for lower electronic states, 11 runs (96 to 106 atoms): 42 to 111 s each on 16 vCPUs (AMD EPYC, AMD EPYC 9755, Intel Xeon).", "r²SCAN+rVV10 relaxation of a molecule in the DFT code, with the learned potential PET-MAD choosing the steps, 3 runs (10 atoms): 21 to 80 s each on 8 vCPUs (AMD EPYC, Intel Xeon).", "r²SCAN+rVV10 single point of a molecule in the DFT code, with a search for lower electronic states, 5 runs (10 atoms): 26 to 62 s each on 8 vCPUs (AMD EPYC, AMD EPYC 9755).", "r²SCAN+rVV10 search for saddles and their ends in the DFT code, with the learned potential PET-MAD choosing the steps (106 atoms): 339 s on 16 vCPUs (Intel Xeon).", "rev-vdW-DF2 single point of a molecule in the DFT code, with a search for lower electronic states, 4 runs (10 atoms): 22 to 73 s each on 8 vCPUs (AMD EPYC, Intel Xeon).", "RPBE single point of a molecule in the DFT code, with a search for lower electronic states, 4 runs (10 atoms): 12 to 24 s each on 8 vCPUs (AMD EPYC, AMD EPYC 9755).", "HSE06-D3(BJ) single point of a molecule in the DFT code, with a search for lower electronic states, 4 runs (10 atoms): 26 to 53 s each on 8 vCPUs (AMD EPYC, AMD EPYC 9755).", "ωB97M-V single point of a molecule in the DFT code, with a search for lower electronic states, 3 runs (10 atoms): 65 to 128 s each on 8 vCPUs (AMD EPYC, AMD EPYC 9755).", "rev-vdW-DF2 single point, with a search for lower electronic states, 3 runs (96 atoms): 25 to 55 s each on 16 vCPUs (AMD EPYC, Intel Xeon).", "RPBE single point, with a search for lower electronic states, 3 runs (96 atoms): 19 to 74 s each on 16 vCPUs (AMD EPYC, Intel Xeon).", "HSE06-D3(BJ) single point, with a search for lower electronic states, 2 runs (96 atoms): 14 to 15 s each on one H200.", "ωB97M-V single point, with a search for lower electronic states, 2 runs (96 atoms): 20 to 21 s each on one H200.", "rev-vdW-DF2 single points on 3 structures in the DFT code, with a search for lower electronic states (106 atoms): 177 s on 16 vCPUs (Intel Xeon).", "RPBE single points on 3 structures in the DFT code, with a search for lower electronic states (106 atoms): 154 s on 16 vCPUs (Intel Xeon).", "HSE06-D3(BJ) single points on 3 structures in the DFT code, with a search for lower electronic states (106 atoms): 821 s on 16 vCPUs (Intel Xeon 6975P-C).", "ωB97M-V single points on 3 structures in the DFT code, with a search for lower electronic states (106 atoms): 3,859 s on 16 vCPUs (Intel Xeon).", "r²SCAN+rVV10 force constants by finite differences in the DFT code, 4 runs (96 to 106 atoms): 416 to 2,170 s each on 16 vCPUs (AMD EPYC, Intel Xeon).", "r²SCAN+rVV10 force constants by finite differences in the DFT code, 2 runs (10 atoms): 249 to 755 s each on 8 vCPUs (AMD EPYC, Intel Xeon).", "search for low forms with the learned potential PET-MAD and D3(BJ) (96 atoms): 698 s on 16 vCPUs (Intel Xeon).", "HSE06-D3(BJ) single point, with a search for lower electronic states (96 atoms): 434 s on 16 vCPUs (Intel Xeon).", "ωB97M-V single point, with a search for lower electronic states (96 atoms): 997 s on 16 vCPUs (Intel Xeon).", "r²SCAN+rVV10 relaxation of a molecule in the DFT code, with the learned potential OrbMol-v2 choosing the steps, 2 runs (10 atoms): 28 to 42 s each on 16 vCPUs (AMD EPYC).", "a run of the DFT code that needed more memory (10 atoms): 49 s on 8 vCPUs (AMD EPYC).", "ωB97M-V single point of a molecule in the DFT code, with a search for lower electronic states (10 atoms): 19 s on one H200."]}